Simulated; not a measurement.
{"formula": "Ba3Ti20O40", "space_group": "C2/m", "property": "Bader charges", "method": {"name": "r²SCAN+U (U = 1.4 eV on Ti), with Bader's analysis of the density", "program": "our DFT code", "known_error": "In our tests on over 100 crystals, our DFT code's and VASP's mean charges of an element differed by 0.01 e in the median, and by about 0.3 e at most, in perchlorates, where our DFT code's match a calculation with all the electrons."}, "notes": ["Sites are numbered by element in the order of the structure's list, and are given only where an element's atoms differ by 0.05 e or more.", "A Bader charge is not an oxidation state: in a salt it's usually smaller, and in an alloy it also counts how the atoms share the space.", "Our own script averages the atoms' charges, and gives any maximum of the density on a bond between two like atoms of a non-metal or metalloid to those atoms.", "The remaining notes are on the crystal's structure and ground state.", "r²SCAN+U can choose the wrong magnetic order, or give one to a crystal that really has none.", "A U can give moments to a compound with one d electron that really has none, as it does the metal SrVO₃, and VO₂, whose ions really pair."], "caution": "The crystal's structure or ground state is in some doubt; see the notes after the results.", "values": {"mean_charges_e": {"Ba": 1.71, "Ti": 2.29, "O": -1.27}, "charges_of_unlike_sites_e": {"Ti1": 2.37, "Ti2": 2.11, "Ti3": 2.38, "Ti4": 2.23, "Ti5": 2.24, "Ti6": 2.37, "O1": -1.29, "O2": -1.32, "O3": -1.3, "O4": -1.3, "O5": -1.29, "O6": -1.24, "O7": -1.24, "O8": -1.26, "O9": -1.27, "O10": -1.27, "O11": -1.28, "O12": -1.28}, "mean_basin_volumes_Å3": {"Ba": 26.3, "Ti": 7.1, "O": 13.4}}, "structure": {"cell": {"a": 14.188, "b": 14.857, "c": 9.963, "beta": 133.18}, "sites": [["Ba", "2a", 0, 0, 0], ["Ba", "4g", 0, 0.3632, 0], ["Ti", "4i", 0.1529, 0, 0.4926], ["Ti", "4i", 0.3449, 0, 0.1854], ["Ti", "8j", 0.139, 0.2027, 0.4613], ["Ti", "8j", 0.1444, 0.4036, 0.4761], ["Ti", "8j", 0.1618, 0.0963, 0.816], ["Ti", "8j", 0.1732, 0.3014, 0.8198], ["O", "4i", 0.0332, 0, 0.7202], ["O", "4i", 0.3004, 0, 0.9467], ["O", "4i", 0.347, 0, 0.3825], ["O", "4i", 0.3434, 0, 0.6556], ["O", "8j", 0.0383, 0.3921, 0.7251], ["O", "8j", 0.0412, 0.2012, 0.7169], ["O", "8j", 0.1533, 0.2981, 0.6112], ["O", "8j", 0.1539, 0.1007, 0.6132], ["O", "8j", 0.1607, 0.2975, 0.3559], ["O", "8j", 0.1625, 0.098, 0.363], ["O", "8j", 0.2078, 0.2995, 0.057], ["O", "8j", 0.204, 0.101, 0.0527]], "relaxed_in": "r²SCAN+U (U = 1.4 eV on Ti)", "starting_structure": "a calculated one from the Materials Project"}, "ground_state": {"method": "r²SCAN+U", "program": "our DFT code", "energy_above_hull_meV_per_atom": 0, "magnetic_order": "ferrimagnetic", "kind_of_order_is_decided_in_this_method": false}, "notes_on_the_results": {"notes": ["The remaining notes are on the crystal's structure and ground state.", "The magnetic order is undecided, since the lowest states are too close to rank with confidence."]}, "run_times": {"this_property": ["Our DFT code, r²SCAN+U single point with Bader charges (63 atoms, 60 k-points, spin-polarised): 4.3 min on 16 vCPUs (AMD EPYC)."]}}